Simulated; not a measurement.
{"formula": "C12H20OS4", "space_group": "P-1", "property": "orbital make-up of the electronic states", "method": {"name": "r²SCAN+rVV10, with Löwdin's projections of the states", "program": "our DFT code", "known_error": "In our tests on 61 crystals, our DFT code and VASP agreed within 0.05 eV on a centre and 1 point on a share nine times in ten, but another choice of orbitals often changes a share by 10 to 60% of itself, and typically moves a centre by 0.1 eV, or by 0.3 for an early metal's d and 0.7 for a metal's p."}, "notes": ["Our DFT code projects the states on free atoms' orbitals, made orthogonal by Löwdin's method, and our own script averages over energy, so counts and shares are approximate.", "A shell's centre is the mean energy of the middle 80% of its filled states, over all its element's atoms, and its marks are the means around their 10% and 90% points. Its count includes its share of the bonds, so a formally empty shell has one too.", "What a shell has below the lowest energy that is counted, as in the 2s bands of N, O and F, is left out, so its count can be short.", "Energies are from the valence-band top, and states are counted down to −12 eV. A shell may have gaps between its marks, so its centre is a mean and needn't be a level. Weight in a distant band can pull a mark far out, and the centre too.", "The shares of the highest filled and the lowest empty state are means over any states that are degenerate with them. Those within 0.3 eV can differ, since a flatter band nearby can outweigh that state.", "The rest of the states lies in shells that aren't named, such as most elements' outer s, or in no orbital, as between the atoms.", "The remaining notes are on the crystal's structure and ground state.", "In a crystal of molecules, the gap in r²SCAN+rVV10 was typically 35 to 45% narrower than by G₀W₀ in our tests."], "structure": {"cell": {"a": 7.906, "b": 8.961, "c": 11.453, "alpha": 70.6, "beta": 82.93, "gamma": 66.73}, "sites": [["C", "2i", 0.0107, 0.1747, 0.0834], ["C", "2i", 0.0235, 0.3052, 0.7374], ["C", "2i", 0.0596, 0.822, 0.7863], ["C", "2i", 0.0802, 0.6516, 0.7719], ["C", "2i", 0.09, 0.0389, 0.3058], ["C", "2i", 0.1414, 0.2096, 0.5507], ["C", "2i", 0.1911, 0.191, 0.6813], ["C", "2i", 0.2513, 0.8445, 0.7661], ["C", "2i", 0.2572, 0.0096, 0.7752], ["C", "2i", 0.3312, 0.9884, 0.8817], ["C", "2i", 0.3455, 0.2603, 0.6658], ["C", "2i", 0.3858, 0.698, 0.8701], ["H", "2i", 0.0286, 0.5655, 0.3278], ["H", "2i", 0.0307, 0.0539, 0.0695], ["H", "2i", 0.0548, 0.3573, 0.2133], ["H", "2i", 0.0507, 0.0362, 0.4009], ["H", "2i", 0.0364, 0.1607, 0.5486], ["H", "2i", 0.0888, 0.7412, 0.2418], ["H", "2i", 0.0622, 0.3122, 0.823], ["H", "2i", 0.0814, 0.7207, 0.9893], ["H", "2i", 0.1257, 0.9121, 0.2981], ["H", "2i", 0.0861, 0.346, 0.4995], ["H", "2i", 0.1235, 0.6468, 0.6786], ["H", "2i", 0.1433, 0.1894, 0.071], ["H", "2i", 0.176, 0.5391, 0.8376], ["H", "2i", 0.2142, 0.0684, 0.2868], ["H", "2i", 0.262, 0.1506, 0.5003], ["H", "2i", 0.3016, 0.3872, 0.597], ["H", "2i", 0.3459, 0.0874, 0.9092], ["H", "2i", 0.3419, 0.5909, 0.9093], ["H", "2i", 0.3768, 0.2725, 0.7515], ["H", "2i", 0.471, 0.1774, 0.6326], ["O", "2i", 0.4081, 0.2782, 0.9701], ["S", "2i", 0.3534, 0.8243, 0.6104], ["S", "2i", 0.3763, 0.3864, 0.1799], ["S", "2i", 0.3933, 0.7855, 0.9929], ["S", "2i", 0.4646, 0.4247, 0.3244]], "relaxed_in": "r²SCAN+rVV10", "starting_structure": "a measured one from the Crystallography Open Database"}, "values": {"filled_shells": {"C 2p": {"electrons_per_atom": 2.9, "centre_eV": -4.69, "lower_mark_eV": -8.2, "upper_mark_eV": -2.3}, "H 1s": {"electrons_per_atom": 0.6, "centre_eV": -4.74, "lower_mark_eV": -8.1, "upper_mark_eV": -2.9}, "O 2p": {"electrons_per_atom": 4.8, "centre_eV": -3.25, "lower_mark_eV": -6.5, "upper_mark_eV": -0.8}, "S 3p": {"electrons_per_atom": 3.6, "centre_eV": -3.37, "lower_mark_eV": -7.2, "upper_mark_eV": -0.3}}, "shares_within_0.3_eV_of_the_valence_band_top_percent": {"S 3p": 81, "C 2p": 7, "O 2p": 6, "H 1s": 1, "the rest": 5}, "shares_within_0.3_eV_of_the_conduction_band_bottom_percent": {"S 3p": 55, "C 2p": 25, "H 1s": 2, "O 2p": 2, "the rest": 17}, "shares_of_the_highest_filled_state_percent": {"S 3p": 80, "C 2p": 7, "O 2p": 6, "H 1s": 1, "the rest": 5}, "shares_of_the_lowest_empty_state_percent": {"S 3p": 58, "C 2p": 22, "H 1s": 2, "O 2p": 2, "the rest": 17}}, "ground_state": {"method": "r²SCAN+rVV10", "program": "our DFT code", "energy_above_hull_meV_per_atom": 139, "magnetic_order": "none"}, "notes_on_the_results": {"notes": ["The remaining notes are on the crystal's structure and ground state.", "Its volume ends 5% smaller than in the measured structure from which it began. The calculation leaves out thermal and zero-point expansion."]}, "run_times": {"this_property": ["Our DFT code, r²SCAN+rVV10 single point with density of states (74 atoms, 48 k-points, 280-point k-mesh for the density of states): 2.6 min on 16 vCPUs (AMD EPYC)."]}}